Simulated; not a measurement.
{"formula": "Sc8C3O4N", "space_group": "R-3m", "property": "electric field gradients and quadrupole couplings", "method": {"name": "r²SCAN", "program": "dft", "known_error": "In our tests on 74 crystals, 83 quadrupole couplings of various elements lay typically 10% from the measured ones, and within 25% four times in five, though small ones can be far off."}, "notes": ["The gradients are for atoms at rest. Vzz is the tensor's principal value of largest size. A coupling is the size of eQVzz/h, for the isotope's tabulated quadrupole moment Q (Stone, IAEA, INDC(NDS)-0833, 2021). A site's number counts its element's sites in the structure's order."], "caution": "Some of these results are doubtful; see the notes after them.", "values": {"sites": {"Sc1": {"Vzz_1e21_V_per_m2": 0.96, "asymmetry": 0.0, "Vzz_axis": "along c", "isotope": "45Sc", "quadrupole_coupling_size_MHz": 5.11, "highest_NQR_line_MHz": 1.1}, "Sc2": {"Vzz_1e21_V_per_m2": 1.88, "asymmetry": 0.57, "Vzz_axis": "towards a neighbouring O", "isotope": "45Sc", "quadrupole_coupling_size_MHz": 9.98, "highest_NQR_line_MHz": 2.07}, "C": {"Vzz_1e21_V_per_m2": 0.24, "asymmetry": 0.2}, "O1": {"Vzz_1e21_V_per_m2": -1.25, "asymmetry": 0.0, "isotope": "17O", "quadrupole_coupling_size_MHz": 0.771, "highest_NQR_line_MHz": 0.231}, "O2": {"Vzz_1e21_V_per_m2": -1.3, "asymmetry": 0.19, "isotope": "17O", "quadrupole_coupling_size_MHz": 0.808, "highest_NQR_line_MHz": 0.241}, "N": {"Vzz_1e21_V_per_m2": 0.76, "asymmetry": 0.0, "isotope": "14N", "quadrupole_coupling_size_MHz": 0.376, "highest_NQR_line_MHz": 0.282}}}, "structure": {"cell": {"a": 6.427, "c": 15.742}, "sites": [["Sc", "6c", 0, 0, 0.2475], ["Sc", "18h", 0.166, 0.834, 0.0872], ["C", "9d", 0.5, 0, 0.5], ["O", "3a", 0, 0, 0], ["O", "9e", 0.5, 0, 0], ["N", "3b", 0, 0, 0.5]], "relaxed_in": "r²SCAN", "starting_structure": "a calculated one from the Alexandria database"}, "ground_state": {"method": "r²SCAN", "program": "dft", "energy_above_hull_meV_per_atom": 2, "magnetic_order": "none"}, "notes_on_the_results": {"notes": ["At C, O1, O2 and N, a coarser mesh of k-points may change the gradient by up to a quarter, or by 0.04 × 10²¹ V/m² where it is small."]}, "run_times": {"this_property": ["r²SCAN single point with electric field gradients, 2 runs (16 atoms): 8 s (1,024 k-points) and 8 s (8×8×8 k-mesh) on 16 vCPUs (AMD EPYC)."]}}